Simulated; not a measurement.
{"formula": "Mn3O5", "space_group": "P-1", "property": "magnetic ground state among collinear orders", "method": {"name": "r²SCAN+U (U = 1.7 eV on Mn)", "program": "dft", "known_error": "On oxides and halides with a U in our tests, it told rightly whether a magnet has a net moment or is an antiferromagnet in 158 of 184, missed measured ordered moments by 0.3 μB on average, and gave an order to 10 of 11 that really have none. Its competing phases and elements may have used any of our builds. Put on one zero, their energies agreed within 0.13 meV per atom in nine of ten, but about one magnetic run in fifty ended in another state."}, "notes": ["The moments are spins alone, and a site's is that within a sphere whose radius is about 0.4 of its atom's shortest bond.", "A label such as Mn1 counts that element's sites, in the structure's order.", "The polarisation is averaged over about 0.1 eV."], "caution": "Some of these results are doubtful; see the notes after them.", "structure": {"cell": {"a": 5.017, "b": 5.43, "c": 7.298, "alpha": 108.82, "beta": 93.46, "gamma": 115.32}, "sites": [["Mn", "1a", 0, 0, 0], ["Mn", "1b", 0, 0, 0.5], ["Mn", "2i", 0.3735, 0.7327, 0.2822], ["Mn", "2i", 0.3712, 0.7633, 0.7884], ["O", "2i", 0.02, 0.3679, 0.1571], ["O", "2i", 0.2123, 0.9976, 0.2348], ["O", "2i", 0.2684, 0.8572, 0.5686], ["O", "2i", 0.3406, 0.3927, 0.6554], ["O", "2i", 0.4059, 0.1643, 0.9551]], "relaxed_in": "r²SCAN+U (U = 1.7 eV on Mn)", "starting_structure": "a guess, made by putting other elements into another crystal's structure, and relaxing or resizing it with learned potentials"}, "values": {"magnetic_order": "ferromagnetic", "kind_of_order_is_decided_in_this_method": false, "net_moment_μB_per_formula_unit": 11.0, "magnetisation_T": 1.55, "site_moments_μB": {"Mn1": 3.01, "Mn2": 3.47, "Mn3": 3.41, "Mn4": 2.97, "O1": -0.04, "O2": -0.08, "O3": -0.04, "O4": -0.04, "O5": -0.06}, "spin_polarisation_at_fermi_level_percent": 100, "whole_band_gap_of_the_insulating_spin_eV": 3.73, "list_of_orders": [{"order": "parallel spins", "energy_meV_per_magnetic_atom": 0}, {"order": "spins opposed in none of the Mn3–Mn4 pairs at 2.72 Å, all of the Mn2–Mn3 pairs at 2.92 Å, none of the Mn1–Mn4 pairs at 2.94 Å, none of the Mn3–Mn4 pairs at 3.43 Å, all of the Mn2–Mn4 pairs at 3.52 Å and all at 3.59 Å", "energy_meV_per_magnetic_atom": 18.0}, {"order": "spins opposed in all of the Mn3–Mn4 pairs at 2.72 Å, all of the Mn2–Mn3 pairs at 2.92 Å, all of the Mn1–Mn4 pairs at 2.94 Å, all of the Mn3–Mn4 pairs at 3.43 Å, none of the Mn2–Mn4 pairs at 3.52 Å and none at 3.59 Å", "energy_meV_per_magnetic_atom": 24}]}, "ground_state": {"method": "r²SCAN+U", "program": "dft", "energy_above_hull_meV_per_atom": 38}, "notes_on_the_results": {"notes": ["By their coarse meshes of k-points, the list's energies can be several meV off.", "In r²SCAN the crystal comes out ferrimagnetic instead.", "The magnetic order is undecided, since the lowest states are too close to rank with confidence. One of them has opposed spins and no net moment, and the values are for another.", "This is the lowest state found from 34 collinear starts. The list's distances and energies, per Mn, are from rougher runs with fewer k-points, on the structure relaxed from parallel spins. With the two compared states relaxed and with the full k-points, the best other state (spins opposed in all of the Mn3–Mn4 pairs at 2.72 Å, all of Mn2–Mn3 at 2.92 Å, all of Mn1–Mn4 at 2.94 Å, all of Mn3–Mn4 at 3.43 Å, none of Mn2–Mn4 at 3.52 Å and none at 3.59 Å) lies 1.6 meV per Mn higher. The list leaves out further states, from +24 up.", "The best other state, which lay at +24 meV per Mn in the rougher runs, has relaxed into a structure that differs from the ground state's by a strain of up to 1.7% and shifts of up to 0.04 Å. A start with parallel spins that is relaxed from there reaches no clearly lower form.", "The electrons with a U may settle in several states, and this is the lowest that a search found in this cell.", "It is a half-metal, with its gap in the minority spin.", "The crystal comes out as a metal with its U, which suits insulators: a U favours moments, and an order of charges or orbitals that would open a gap can be missed."]}}